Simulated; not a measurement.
{"formula": "Zn(NH3)CO3", "space_group": "Pna2_1", "property": "spin–orbit splittings at the band edges", "method": {"name": "r²SCAN with spin–orbit coupling", "program": "dft", "known_error": "In our tests on 11 semiconductors with no atom heavier than tellurium, r²SCAN's split-off energies were typically 5% under the measured ones (in Carrier and Wei, arXiv:cond-mat/0403409), while its gaps are usually too narrow, and its spin splittings have had only one test against measurement (Sakano et al., arXiv:1205.3005)."}, "notes": ["The bands, and so the gap, were made self-consistent with spin–orbit coupling, with no atom moved.", "The remaining notes are on the crystal's structure and ground state.", "The gap in r²SCAN+rVV10 is typically 20 to 30% too narrow, by our tests."], "caution": "The crystal's structure or ground state is in some doubt; see the notes after the results.", "values": {"r²SCAN_gap_without_the_coupling_eV": 4.42, "r²SCAN_gap_with_the_coupling_eV": 4.42, "valence_top_at": "Γ", "conduction_bottom_at": "Γ", "valence_spin_splitting_meV": 0, "valence_spin_splitting_coefficient_α_eV_Å": "under 0.05", "conduction_spin_splitting_meV": 0, "conduction_spin_splitting_coefficient_α_eV_Å": "under 0.05"}, "structure": {"cell": {"a": 9.197, "b": 7.543, "c": 5.256}, "sites": [["Zn", "4a", 0.1425, 0.1826, 0], ["C", "4a", 0.122, 0.8617, 0.2579], ["O", "4a", -0.0148, 0.8935, 0.2242], ["O", "4a", 0.1606, 0.7189, 0.3733], ["O", "4a", 0.2181, 0.9688, 0.1746], ["N", "4a", 0.0606, 0.3456, 0.2606], ["H", "4a", 0.0447, 0.6303, 0.7114], ["H", "4a", 0.0611, 0.2818, 0.4321], ["H", "4a", 0.1099, 0.4656, 0.2863]], "relaxed_in": "r²SCAN+rVV10", "starting_structure": "a calculated one from the Materials Project"}, "ground_state": {"method": "r²SCAN+rVV10", "program": "dft", "energy_above_hull_meV_per_atom": 3, "magnetic_order": "none"}, "notes_on_the_results": {"notes": ["Without the coupling, neither edge is a threefold level that lies clear of the other bands, so no split-off energy is given.", "Spins at the valence edge: the band's two branches lie within 1 meV of each other. Near Γ they have no splitting that is linear in k, or one with a coefficient under 0.05 eV Å. The fit gives about 0.009, which is too small to be resolved here.", "Spins at the conduction edge: the band's two branches lie within 1 meV of each other. Near Γ they have no splitting that is linear in k, or one with a coefficient under 0.05 eV Å.", "The remaining notes are on the crystal's structure and ground state.", "The crystal's relaxation moved far from the starting structure."]}, "run_times": {"this_property": ["r²SCAN single point (36 atoms, 45 k-points): 21 s on 4 vCPUs (AMD EPYC).", "r²SCAN single point (36 atoms, 120 k-points): 18 s on 16 vCPUs (AMD EPYC).", "r²SCAN single point with band energies (36 atoms, 45 k-points, bands at 54 k-points): 16 s on 16 vCPUs (AMD EPYC).", "r²SCAN single point with band energies (36 atoms, 45 k-points, bands at 4 k-points): 20 s on 4 vCPUs (AMD EPYC).", "r²SCAN+SOC single point with band energies (36 atoms, 45 k-points, with a search for the band edges over many further k-points): 79 s on 16 vCPUs (AMD EPYC).", "Together these used 33 vCPU-minutes."]}}